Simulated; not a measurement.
{"formula": "Y2HfZn6", "space_group": "P6/mmm", "property": "plasma frequency and Fermi velocity", "method": {"name": "r²SCAN", "program": "The DFT code and BoltzTraP2 26.3.1", "known_error": "In our tests on 28 metals, its plasma frequencies missed the measured ones by 13% in the median and were mostly too high, most of all in the magnets Fe and FeSn, at 1.7 and 2.6 times the measured."}, "notes": ["BoltzTraP2 interpolated the bands from 660 irreducible k-points. The sums over the Fermi surface are at 300 K, without spin–orbit coupling. The plasma frequency is Drude's, unscreened. All electrons are taken to have one mean free path λ, which isn't calculated. Correlations that make electrons heavier are left out.", "These are the figures of the magnetic order that is given, and can change much with that order."], "caution": "The crystal's structure or ground state is in some doubt; see the notes after the results.", "structure": {"cell": {"a": 7.573, "c": 3.372}, "sites": [["Y", "2c", "1/3", "2/3", 0], ["Hf", "1a", 0, 0, 0], ["Zn", "6k", 0.3267, 0, 0.5]], "relaxed_in": "r²SCAN", "starting_structure": "a calculated one from the Alexandria database"}, "values": {"plasma_frequency_eV": 4.48, "rms_fermi_velocity_1e5_m_per_s": 5.41, "resistivity_times_mean_free_path_1e-16_ohm_m2": 14.0, "lowest_plasma_frequency_eV": 3.62, "highest_plasma_frequency_eV": 5.83, "resistivity_times_mean_free_path_along_best_axis_1e-16_ohm_m2": 8.05, "resistivity_times_mean_free_path_along_worst_axis_1e-16_ohm_m2": 22.2, "spin_polarisation_of_current_percent": -11}, "ground_state": {"method": "r²SCAN", "program": "dft", "energy_above_hull_meV_per_atom": 42, "magnetic_order": "ferromagnetic"}, "notes_on_the_results": {"notes": ["The plasma frequency is 3.62 eV in the ab plane and 5.83 along c, with a root mean square of 4.48.", "The resistivity times λ is 22.2 × 10⁻¹⁶ Ω m² in the ab plane and 8.05 along c, with a harmonic mean of 14.0.", "The mean plasma frequency is 2.99 eV for the majority spin and 3.33 eV for the minority spin, which add in squares. In these sums the two spins have 0.21 and 0.28 states per eV and atom, with root-mean-square velocities of 5.51 and 5.33 × 10⁵ m/s. With one relaxation time, the current's spin polarisation is 11%, in favour of the minority spin.", "The remaining notes are on the crystal's structure and ground state.", "DFT often gives a metal weak moments that the real one lacks, so this one's may not be real."]}, "run_times": {"this_property": ["r²SCAN single point with band energies, 7 runs (9 atoms, 720 k-points, spin-polarised): from 15 s (bands at 56 k-points) to 34 s (bands at 660 k-points) on 16 vCPUs (AMD EPYC), summing to 2.8 min.", "BoltzTraP2, band interpolation and Boltzmann transport, 4 runs (9 atoms): from 10 s (15 bands, 56 irreducible k-points) to 13 s (16 bands, 660 irreducible k-points) on 4 vCPUs (AMD EPYC), summing to 48 s.", "Together these used 49 vCPU-minutes."]}}